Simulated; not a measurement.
{"property": "energy of a planar fault", "host": "ZnTe", "host_structure": "zinc-blende", "fault": "coherent twin boundary on (1 1 1)", "condition": "+3% of normal strain", "series": ["The coherent twin boundary on (1 1 1) in zinc-blende ZnTe, by normal strain"], "definition": "The energy is the excess over the perfect crystal, for each unit of the fault's area. The twin is a rotated one, which keeps the crystal's polarity. The strain lies along the normal, with the plane's lattice held. Every functional's energy is at r²SCAN's constant normal stress, and counts the work done against that, which is most of the strain's effect, so their agreement on it says little.", "method": "r²SCAN, with plane waves and PAW, in a periodic cell of 40 atoms with no vacuum, and two boundaries in its 73 Å. The stacking defines the structure, so none was searched for. The atoms and the cell relaxed along the normal, keeping the threefold symmetry. The plane waves faded out smoothly about a cutoff of 360 eV, with Gaussian smearing of 0.01 eV, and energies are taken to zero width. It was relaxed on 6×6×1 k-points, and its energy is on 11×11×1. The DFT code's search for lower electronic states ran on each final structure, and included magnetic ones. HSE06, PBEsol and LDA repeated it as single points on r²SCAN's structures, at 300, 300 and 300 eV. The structures were scaled by 0.992 for PBEsol and 0.981 for LDA, which brings the pure host to that functional's own volume. HSE06 took the coarser mesh, and its energies add r²SCAN's change from that to the finer one. TASK gave band edges alone. There is no spin–orbit coupling, and no vibration or temperature. Neighbours are listed out to 3.23 Å, or to 1.22 times the nearest one's distance if that is more.", "known_errors": "Against measured intrinsic, I2 and single Shockley faults in 20 semiconductors, the median error was 10% (6 mJ/m²) in r²SCAN, 11% in HSE06, 18% in PBEsol and 29% in LDA. r²SCAN missed by a factor of 1.7 to 4.6 in ZnO, where it was low, and in GaN, InN, BeO, ZnS and ZnSe, where it was high. Other stackings' energies weren't checked. Cells half as long again moved 14 faults' energies by 1.2 mJ/m² (0.5%) on average, and at most by 9 (2.5%). The effect of strain or of carriers hasn't been checked against measurements.", "fault_energy_mJ_per_m2": {"r2SCAN": 7.4, "HSE06": 6.0, "PBEsol": 7.4, "LDA": 8.2}, "agreement": "The methods agree on the sign. They span 2.2, or 30% of their mean size.", "band_edges": {"about": "These are one-electron levels of the repeated cell, with no exciton. Each shift is from the perfect crystal's edge, aligned by the atoms' potentials midway between faults, and a narrowing over the gap means that the bands overlap. r²SCAN looked for the edges at the crystal's valleys and along lines of the plane's zone, and the other functionals took its best k-points, which are in the cell's first two reciprocal vectors. A share is a level's within 4 Å of a fault's middle, where 20% of the atoms lie. A level that the fault binds weakly or repels depends on the faults' spacing, and on the field that their steps of potential leave between them. A shift away from the gap comes from the repetition, and a lone fault has none. Against 12 measured falls of an exciton's energy at stacking faults, HSE06's narrowing had a median error of 23% (0.03 eV). It was within 15% for six of seven faults in 4H-SiC and 78% too large for the (4,1) fault, and 31 to 52% too small in GaN, ZnO and GaAs. Other boundaries' levels weren't checked. Cells half as long again moved five narrowings by 0.02 eV (14%) on average, and more than doubled 3C-SiC's, which is polar.", "HSE06": {"perfect_gap_eV": 2.009, "narrowing_eV": 0.001, "last_filled_level": {"shift_eV": 0.005, "share_near_a_fault": 0.25, "k_in_the_plane": [0.0, 0.0]}, "first_empty_level": {"shift_eV": 0.004, "share_near_a_fault": 0.19, "k_in_the_plane": [0.0, 0.0]}}, "r2SCAN": {"perfect_gap_eV": 1.575, "narrowing_eV": 0.0, "last_filled_level": {"shift_eV": 0.004, "share_near_a_fault": 0.24, "k_in_the_plane": [0.0, 0.0]}, "first_empty_level": {"shift_eV": 0.004, "share_near_a_fault": 0.19, "k_in_the_plane": [0.0, 0.0]}}, "TASK": {"perfect_gap_eV": 2.436, "narrowing_eV": -0.001, "last_filled_level": {"shift_eV": 0.004, "share_near_a_fault": 0.24, "k_in_the_plane": [0.0, 0.0]}, "first_empty_level": {"shift_eV": 0.005, "share_near_a_fault": 0.18, "k_in_the_plane": [0.0, 0.0]}}, "agreement_on_the_narrowing": "Every method is within 0.01 of zero."}, "rise_in_an_electron's_potential_energy_across_the_fault_towards_the_cation_face_eV": {"r2SCAN": -0.007, "HSE06": -0.004, "PBEsol": -0.009, "LDA": -0.012}, "at_the_fault_r2SCAN": {"energy_for_each_cell_of_the_plane_meV": 7.5, "area_of_that_cell_ang2": 16.19, "on_the_coarser_mesh_mJ_per_m2": 7.3, "expansion_along_the_normal_ang": 0.012, "layers_by_cubic_or_hexagonal_stacking": "ccccchccccccccchcccc", "nearest_inequivalent_atoms": [{"element": "Zn", "height_ang": -4.99, "stacking": "cubic", "neighbours_ang": "3 Te at 2.667, 1 Te at 2.697", "bader_charge_e": 0.62}, {"element": "Te", "height_ang": -2.29, "stacking": "cubic", "neighbours_ang": "3 Zn at 2.668, 1 Zn at 2.697", "bader_charge_e": -0.62}, {"element": "Zn", "height_ang": -1.35, "stacking": "hexagonal", "neighbours_ang": "3 Te at 2.668, 1 Te at 2.707", "bader_charge_e": 0.62}, {"element": "Te", "height_ang": 1.35, "stacking": "hexagonal", "neighbours_ang": "3 Zn at 2.668, 1 Zn at 2.707", "bader_charge_e": -0.62}, {"element": "Zn", "height_ang": 2.29, "stacking": "cubic", "neighbours_ang": "3 Te at 2.668, 1 Te at 2.696", "bader_charge_e": 0.62}, {"element": "Te", "height_ang": 4.99, "stacking": "cubic", "neighbours_ang": "3 Zn at 2.667, 1 Zn at 2.696", "bader_charge_e": -0.62}]}, "perfect_crystal_r2SCAN": {"space_group": "F-43m (216)", "unstrained_cell_to_which_the_indices_refer": {"a_ang": 6.114, "b_ang": 6.114, "c_ang": 6.114, "alpha": 90.0, "beta": 90.0, "gamma": 90.0}, "bulk_modulus_at_fixed_shape_and_sites_GPa": 50, "unstrained_gap_eV": 1.8, "stress_xx_yy_zz_GPa_tension_positive": [0.7, 0.7, 2.7], "atoms": [{"element": "Te", "neighbours_ang": "3 Zn at 2.667, 1 Zn at 2.698", "bader_charge_e": -0.62}, {"element": "Zn", "neighbours_ang": "3 Te at 2.667, 1 Te at 2.698", "bader_charge_e": 0.62}]}, "structure_r2SCAN": {"space_group": "P6_3mc (186)", "cell_ang": [[4.323, 0.0, 0.0], [2.162, 3.744, 0.0], [0.0, 0.0, 72.744]], "atoms_ang": ["Zn 0.000 0.000 -0.012", "Te 0.000 0.000 2.686", "Zn 4.323 2.496 3.624", "Te 4.323 2.496 6.322", "Zn 2.162 1.248 7.260", "Te 2.162 1.248 9.958", "Zn 0.000 0.000 10.897", "Te 0.000 0.000 13.594", "Zn 4.323 2.496 14.532", "Te 4.323 2.496 17.230", "Zn 2.162 1.248 18.171", "Te 2.162 1.248 20.878", "Zn 4.323 2.496 21.818", "Te 4.323 2.496 24.514", "Zn 0.000 0.000 25.452", "Te 0.000 0.000 28.150", "Zn 2.162 1.248 29.088", "Te 2.162 1.248 31.786", "Zn 4.323 2.496 32.724", "Te 4.323 2.496 35.422", "Zn 0.000 0.000 36.361", "Te 0.000 0.000 39.058", "Zn 2.162 1.248 39.997", "Te 2.162 1.248 42.694", "Zn 4.323 2.496 43.633", "Te 4.323 2.496 46.330", "Zn 0.000 0.000 47.269", "Te 0.000 0.000 49.966", "Zn 2.162 1.248 50.905", "Te 2.162 1.248 53.602", "Zn 4.323 2.496 54.543", "Te 4.323 2.496 57.250", "Zn 2.162 1.248 58.191", "Te 2.162 1.248 60.886", "Zn 0.000 0.000 61.825", "Te 0.000 0.000 64.522", "Zn 4.323 2.496 65.461", "Te 4.323 2.496 68.158", "Zn 2.162 1.248 69.097", "Te 2.162 1.248 71.794"]}, "run_times": ["r²SCAN relaxation of the perfect crystal, in the DFT code (2 atoms): 9 s on 8 vCPUs (AMD EPYC).", "r²SCAN relaxation of a fault, with single points of it and of the perfect crystal, in the DFT code (40 atoms): 959 s on 16 vCPUs (Intel Xeon).", "HSE06 single points on r²SCAN's structures, in the DFT code (40 atoms): 717 s on 16 vCPUs (AMD EPYC).", "PBEsol search for the perfect crystal's volume, in the DFT code (2 atoms): 5 s on 8 vCPUs (AMD EPYC).", "PBEsol single points on r²SCAN's structures, in the DFT code (40 atoms): 235 s on 16 vCPUs (Intel Xeon).", "LDA search for the perfect crystal's volume, in the DFT code (2 atoms): 3 s on 8 vCPUs (AMD EPYC).", "LDA single points on r²SCAN's structures, in the DFT code (40 atoms): 138 s on 16 vCPUs (Intel Xeon).", "TASK single points on r²SCAN's structures, in the DFT code (40 atoms): 354 s on 16 vCPUs (AMD EPYC)."]}